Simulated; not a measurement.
{"property": "binding energies and charge levels of a defect pair", "host": "rutile GeO₂", "formula": "GeO2", "space_group": "P4_2/mnm", "defect": "As on a site of Ge next to Si on a site of Ge", "symbol": "As_Ge–Si_Ge", "method": "The defects' values and the gaps are calculated by DFT, and not measured. The main ones are the hybrid HSE06's, with PBE0's and r²SCAN's beside them where those were obtained. The program is the DFT code, a plane-wave PAW code, at 420 eV, with one mean-value k-point in each supercell. In every functional the cell is held at r²SCAN's lattice, and the host's sites and the distances between them are r²SCAN's. At each charge r²SCAN relaxed many starts in the small cell (sites, bonds made or broken, spins and random moves), and the best of those in the main cell. HSE06 then relaxed the best few at the charges that might be stable, with further starts where a carrier might settle on one atom. PBE0, whose gap is wider, relaxed HSE06's lowest states again. Charged cells have Kumagai and Oba's correction (Phys. Rev. B 89, 195205), by our own code, with the static permittivity. Band edges are the perfect crystal's in the same functional, a hybrid's from a coarse mesh plus r²SCAN's change to a fine one, and they aren't shifted to the measured gap. As a check of the size, r²SCAN's lowest structures were relaxed again in the large cell. There is no spin–orbit coupling, dispersion term or vibrational energy. Each run's spin is collinear and fixed. Open shells with no net spin were tried only on dangling bonds in a covalent crystal, or where some moments had turned over by themselves. Holes on separate anions were mostly tried only with parallel spins, so their net spin is undecided.", "known_error": "Against 60 measured levels of pairs, most of them in Si and none a deep one in an oxide, this method's HSE06 missed by 0.09 eV on average and by at most 0.42, so close levels or spins may be in the wrong order, and 14 of the 60 came out metastable or at or beyond a band's edge. Against 18 measured binding energies HSE06 missed by 0.21 eV on average and by at most 0.74, nearly always binding too strongly. Other functionals' values weren't checked against measurements. Levels in wide-gap oxides and nitrides are probably less sure, since they move with the share of exact exchange. The large cell moved about 95% of r²SCAN's levels and bindings by 0.09 eV or less, though it tends to move a layered host's further. Searching 61 defects again, with three times the random moves, found a lower state in HSE06 for 5 of them, by 0.2 to 0.5 eV, and at 7 of 183 stable charges.", "definitions": "The two parts are nearest neighbours of their kinds of site, and an interstitial lies beside its partner or on an atom beside it. A binding energy is the separate parts' energy less the pair's, so it's positive where they attract. At a fixed charge the parts share it in the cheapest way that their counted states allow, which may leave a hole (h⁺) or an electron (e⁻) to the crystal. At a given Fermi level each has its own stable charge, and electrons come and go at that level. A neutral defect is the lowest of its neutral state and its charged ones with their carriers given to the crystal, at the band's edge or self-trapped. Each charge has the lowest sites, shape and spin that were found for it, so a level may join states on unlike sites. Levels are thermodynamic. Stable charges, structures and unlabelled values are HSE06's. A level at or just beyond an edge is of a localised state, and may lie inside the real gap, above all where HSE06's is too narrow. Another functional's values are for the same charges, from its own valence band, and may lie outside its own gap. They're left out where no such state was obtained in it, or its lowest isn't counted. A state isn't counted if a carrier has over 30% of its weight spread on the far half of the atoms, so shallow, hydrogen-like levels are missing, and such a donor or acceptor shows as charged across the gap. Nor is one in which the host breaks down at an extreme charge, by joining its anions with more holes than the parts bring or by further atoms leaving their sites, though most that have a milder charge's shape do count, as do most pairs with v_O at +2. Such states weren't searched in full. A state's energy is its cell's less the perfect cell's, with its electrons exchanged at the valence band's top and no reservoir for its atoms. Its nearest atoms are in Å from its middle. An atom's moment is the spin in its share of the cell, which can be a neighbour's dangling bond's. A small v is a vacancy.", "notes_with_values_in_HSE06_unless_they_name_another_method": [], "band_gap_eV": {"HSE06": 3.74, "PBE0": 4.47, "r2SCAN": 2.52}, "binding_energies": {"at_fixed_charge": [{"reaction": "As_Ge(+1) + Si_Ge(0) → As_Ge–Si_Ge(+1)", "binding_eV": {"HSE06": 0.02, "PBE0": 0.02, "r2SCAN": 0.02, "r2SCAN_in_the_large_cell": 0.01}}, {"reaction": "As_Ge(-1) + Si_Ge(0) → As_Ge–Si_Ge(-1)", "binding_eV": {"HSE06": 0.22, "PBE0": 0.22, "r2SCAN": 0.22, "r2SCAN_in_the_large_cell": 0.14}}], "by_fermi_level_in_HSE06": [{"fermi_level": "the valence band's top", "reaction": "As_Ge(+1) + Si_Ge(0) → As_Ge–Si_Ge(+1)", "binding_eV": {"HSE06": 0.02}}, {"fermi_level": "mid-gap", "reaction": "As_Ge(+1) + Si_Ge(0) → As_Ge–Si_Ge(+1)", "binding_eV": {"HSE06": 0.02}}, {"fermi_level": "the conduction band's bottom", "reaction": "As_Ge(-1) + Si_Ge(0) → As_Ge–Si_Ge(-1)", "binding_eV": {"HSE06": 0.22}}], "between_neutral_defects_in_HSE06": {"binding_eV": {"HSE06": 0.02}, "with_their_carriers_in_the_crystal": ["As_Ge(+1)"]}, "further_apart_in_r2SCAN": {"charge": 1, "about": "Some pairings beyond nearest neighbours, on the nearest pair's kinds of site, each relaxed once at its spin, with no search. A negative energy means that it's bound more strongly.", "pairings": [{"sites_apart_Å": 4.41, "energy_above_the_nearest_pair_eV": {"r2SCAN": 0.01}}]}}, "stable_charges_in_HSE06": [1, -1], "charge_transition_levels": [{"transition": "(+1/-1)", "above_valence_band_eV": {"HSE06": 3.51, "PBE0": 3.9, "r2SCAN": 2.57, "r2SCAN_in_the_large_cell": 2.58}, "below_conduction_band_in_HSE06_eV": 0.23}], "levels_of_metastable_charges_between": [{"transition": "(+1/0)", "above_valence_band_eV": {"HSE06": 3.73, "r2SCAN": 2.7}, "below_conduction_band_in_HSE06_eV": 0.01}, {"transition": "(0/-1)", "above_valence_band_eV": {"HSE06": 3.28, "r2SCAN": 2.44}, "below_conduction_band_in_HSE06_eV": 0.45}], "parts_alone": {"As_Ge": {"stable_charges_in_HSE06": [1, -1], "charge_transition_levels": [{"transition": "(+1/-1)", "above_valence_band_eV": {"HSE06": 3.61, "PBE0": 4.0, "r2SCAN": 2.68, "r2SCAN_in_the_large_cell": 2.64}, "below_conduction_band_in_HSE06_eV": 0.13}], "levels_of_metastable_charges_between": [{"transition": "(0/-1)", "above_valence_band_eV": {"HSE06": 3.42, "PBE0": 3.81, "r2SCAN": 2.59}, "below_conduction_band_in_HSE06_eV": 0.32}]}, "Si_Ge": {"stable_charges_in_HSE06": [0], "charge_transition_levels": []}}, "states": [{"method": "HSE06", "charge": 1, "stable_for_fermi_levels_eV": [0.0, 3.51], "net_spin_μB": 0, "structure": "One As lies on a 6-fold site of Ge, with 6 O at 1.82 to 1.86 Å. One Si lies on a 6-fold site of Ge, with 6 O at 1.79 to 1.94 Å. Those two atoms are 3.45 Å apart.", "energy_eV": {"HSE06": 3094.948}, "of_which_Kumagai_Oba_correction_eV": 0.095, "nearest_atoms": ["As 1.11 -1.11 -0.71", "Si -1.11 1.11 0.71", "O -0.25 1.91 -0.64", "O -1.91 0.25 -0.64", "O -0.24 1.89 2.06", "O -1.89 0.24 2.06", "O -2.39 2.39 0.72", "O 1.95 -1.95 0.67", "O 0.28 -0.28 -2.10", "O 0.26 -0.26 0.67", "O 1.96 -1.96 -2.10", "O -0.19 -2.44 -0.72", "O 2.44 0.19 -0.72"], "next_state_found": {"method": "HSE06", "higher_by_eV": {"HSE06": 0.05}, "net_spin_μB": 0, "structure": "One As lies on a 6-fold site of Ge, with 6 O at 1.84 to 1.85 Å. One Si lies on a 6-fold site of Ge, with 6 O at 1.78 to 1.84 Å. Those two atoms are 2.85 Å apart."}}, {"method": "HSE06", "charge": 0, "stable_for_fermi_levels_eV": null, "net_spin_μB": 1, "structure": "One As lies on a 6-fold site of Ge, with 6 O at 1.94 to 1.95 Å. One Si lies on a 6-fold site of Ge, with 6 O at 1.78 to 1.86 Å. Those two atoms are 2.86 Å apart. Its largest moments, in μB, are 0.28 on As, 0.10 on O, 0.10 on O, 0.10 on O and 0.10 on O.", "energy_eV": {"HSE06": 3098.68}, "of_which_Kumagai_Oba_correction_eV": 0}, {"method": "HSE06", "charge": -1, "stable_for_fermi_levels_eV": [3.51, 3.74], "net_spin_μB": 0, "structure": "One As lies on a 6-fold site of Ge, with 6 O at 2.03 to 2.05 Å. One Si lies on a 6-fold site of Ge, with 6 O at 1.73 to 1.88 Å. Those two atoms are 2.88 Å apart.", "energy_eV": {"HSE06": 3101.964}, "of_which_Kumagai_Oba_correction_eV": 0.152, "nearest_atoms": ["As 0.00 0.00 -1.44", "Si 0.00 0.00 1.44", "O 0.87 -0.87 0.21", "O -0.86 0.86 0.21", "O 0.83 -0.83 2.80", "O -0.83 0.83 2.80", "O 1.33 1.33 1.41", "O -1.33 -1.33 1.41", "O -1.44 -1.44 -1.48", "O 1.44 1.44 -1.48", "O -0.89 0.89 -3.06", "O 0.89 -0.89 -3.06"], "next_state_found": {"method": "HSE06", "higher_by_eV": {"HSE06": 0.18}, "net_spin_μB": 0, "structure": "One Si lies on a 6-fold site of Ge, with 6 O at 1.72 to 1.86 Å. One As lies on a 6-fold site of Ge, with 6 O at 2.02 to 2.10 Å. Those two atoms are 3.47 Å apart."}}], "search": {"charges_tried": [-3, -2, -1, 0, 1], "r2SCAN_relaxations_in_the_small_cell": 212, "r2SCAN_relaxations_in_the_main_cell": 8, "HSE06_relaxations": 6}, "host_crystal": {"lattice": "relaxed in r²SCAN", "primitive_cell_Å": ["0.0000 0.0000 2.8698", "4.4105 0.0000 0.0000", "0.0000 4.4105 0.0000"], "atoms_Å": ["Ge 0.0000 0.0000 0.0000", "Ge 2.2052 2.2052 1.4349", "O 1.3496 1.3496 0.0000", "O 3.0609 3.0609 0.0000", "O 0.8556 3.5549 1.4349", "O 3.5549 0.8556 1.4349"], "static_permittivity_in_r2SCAN_xx_yy_zz": [14.1, 14.1, 10.4], "supercells": {"small": {"atoms": 84, "nearest_image_Å": 9.7}, "main": {"atoms": 144, "nearest_image_Å": 12.3, "matrix": [[3, 0, 2], [-3, 2, 0], [-3, 0, 2]], "k_point": [0.23, -0.23, 0.25]}, "large": {"atoms": 360, "nearest_image_Å": 16.4}}}, "run_times": ["search of many r²SCAN relaxations, four at a time, in the small cell, 8 runs (84 atoms): 522 to 922 s each on 16 vCPUs (AMD EPYC).", "r²SCAN relaxation, in the main cell, 10 runs: 38 to 122 s each on 8 vCPUs (AMD EPYC, Intel Xeon).", "HSE06 band edges, in the primitive cell (6 atoms): 9 s on 32 vCPUs (AMD EPYC).", "r²SCAN band edges, in the primitive cell, 2 runs (6 atoms): 5 to 11 s each on 32 vCPUs (AMD EPYC).", "HSE06 relaxation, in the main cell, 7 runs: 5 to 9 s each on one H100.", "r²SCAN relaxation, in the large cell, 3 runs: 5 to 8 s each on one H100.", "PBE0 relaxation, in the main cell, 3 runs: 5 to 6 s each on one H100.", "PBE0 band edges, in the primitive cell (6 atoms): 12 s on 32 vCPUs (AMD EPYC)."]}